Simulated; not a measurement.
{"formula": "Sm2Fe17H3", "space_group": "R-3m", "property": "electric field gradients and quadrupole couplings", "method": {"name": "r²SCAN", "program": "our DFT code", "known_error": "In our tests on 74 crystals, none a known magnet or with a U, 83 quadrupole couplings lay typically 10% from the measured ones, but small ones can be far off, and in four salts with nearly degenerate d orbitals Fe's Mössbauer splittings were mostly 1.6 to 3 times too large."}, "notes": ["The gradients are for atoms at rest. Vzz is the tensor's principal value of largest size. A coupling is the size of eQVzz/h, for the isotope's tabulated quadrupole moment Q (Stone, IAEA, INDC(NDS)-0833, 2021). A site's number counts its element's sites in the structure's order.", "The gradients are those of the magnetic state, whose order, uneven filling of the orbitals or slight distortion can give a site a gradient or an asymmetry that the structure's symmetry forbids. Where it makes a site's atoms differ, the largest is given. An NQR line leaves out the hyperfine field of that order, which would split it.", "In our tests on five metals of lanthanides with 4f in the core, each relaxed in both codes, our DFT code's and VASP's gradients at atoms other than the lanthanide and Pt differed by up to a quarter, and small ones and their asymmetries by more.", "Our tests had no ²H.", "Any hyperfine field from the 4f moments of Sm is left out.", "The remaining notes are on the crystal's structure and ground state.", "Sm is calculated as trivalent, with its 4f electrons held in the core, so their moment and levels are left out. Its PAW file is pslibrary's, regenerated with an added f projector that was set by agreement with VASP.", "r²SCAN can give a metal moments that are too large, or that the real one lacks, and can choose the wrong order.", "r²SCAN puts the magnetic metals Cr, Fe and Co too low in energy beside many of their compounds, so this crystal's energy above the hull may be too high."], "caution": "Some of these results are doubtful; see the notes after them.", "structure": {"cell": {"a": 8.643, "c": 12.499}, "sites": [["Sm", "6c", 0, 0, 0.3395], ["Fe", "6c", 0, 0, 0.0958], ["Fe", "9d", 0.5, 0, 0.5], ["Fe", "18f", 0.2859, 0, 0], ["Fe", "18h", 0.1649, 0.8351, 0.1758], ["H", "9e", 0.5, 0, 0]], "relaxed_in": "r²SCAN", "starting_structure": "a calculated one from the Materials Project"}, "values": {"sites": {"Sm": {"Vzz_1e21_V_per_m2": null}, "Fe1": {"Vzz_1e21_V_per_m2": -0.44, "asymmetry": 0.0}, "Fe2": {"Vzz_1e21_V_per_m2": 4.32, "asymmetry": 0.57}, "Fe3": {"Vzz_1e21_V_per_m2": 5.2, "asymmetry": 0.51}, "Fe4": {"Vzz_1e21_V_per_m2": -5.68, "asymmetry": 0.15}, "H": {"Vzz_1e21_V_per_m2": 0.44, "asymmetry": 0.37, "Vzz_axis": "at right angles to c (towards a neighbouring Fe)", "isotope": "2H", "quadrupole_coupling_size_MHz": 0.031, "highest_NQR_line_MHz": 0.026}}}, "ground_state": {"method": "r²SCAN", "program": "our DFT code", "energy_above_hull_meV_per_atom": 126, "magnetic_order_without_4f_moments": "ferromagnetic"}, "notes_on_the_results": {"notes": ["In 10²¹ V/m², Vzz comes out as +3.21 (asymmetry 0.00) at Sm. That isn't given as a value, since the 4f electrons are frozen as a round shell, which leaves out their own gradient.", "At Fe1, Fe2, Fe3 and Fe4, a coarser mesh of k-points may change the gradient by up to a quarter, or by 0.04 × 10²¹ V/m² where it is small."]}, "run_times": {"this_property": ["Our DFT code, r²SCAN single point with electric field gradients, 2 runs (22 atoms, spin-polarised): 60 s (400 k-points) and 2.0 min (864 k-points) on 16 vCPUs (AMD EPYC)."]}}